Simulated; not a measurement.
{"formula": "C12H19BiN2O4S", "space_group": "Pc", "property": "refractive index and optical absorption", "method": {"name": "r²SCAN with spin–orbit coupling, by independent particles, with the shift that would give HSE06's gap without the coupling, and without excitons, local fields or phonons", "program": "dft", "known_error": "In our tests it missed 15 measured gaps of compounds of Tl, Pb or Bi by 0.4 eV on average, mostly too low, and eight refractive indices were 4% too high."}, "notes": ["Each transition is smeared by 0.1 eV, which limits how well an onset is placed.", "Local fields would lower the index and the absorption most for light polarised perpendicular to its chains.", "The remaining notes are on the crystal's structure and ground state.", "The gap in r²SCAN+rVV10 is typically 20 to 30% too narrow, by our tests.", "With spin–orbit coupling a gap in r²SCAN+rVV10 is usually too narrow, so it needn't be nearer the real one than the gap without."], "caution": "The crystal's structure or ground state is in some doubt; see the notes after the results.", "values": {"refractive_index_at_long_wavelengths": 1.69, "electronic_permittivity": 2.86, "refractive_index_at_589_nm": 1.73, "refractive_index_at_589_nm_by_polarisation": {"at 19° from c": 1.67, "along b": 1.72, "at 36° from a": 1.78}, "birefringence_at_long_wavelengths": 0.101, "birefringence_at_589_nm": 0.116, "abbe_number": 28, "onset_of_direct_absorption_at_1_per_μm_eV": 4.82, "onset_above_band_gap_eV": 0.06, "onset_of_direct_absorption_at_10_per_μm_eV": 4.85, "direct_absorption_at_589_nm_per_μm": 0, "efficiency_of_an_ideal_solar_cell_0.5_μm_thick_by_direct_absorption_percent": 0.0}, "structure": {"cell": {"a": 8.821, "b": 8.447, "c": 11.107, "beta": 106.6}, "sites": [["N", "2a", -0.001, 0.0326, -0.0016], ["N", "2a", 0.4121, 0.3299, 0.7015], ["H", "2a", 0.0152, 0.1958, 0.1439], ["H", "2a", 0.0638, 0.1066, 0.8392], ["H", "2a", 0.0548, 0.4177, 0.279], ["H", "2a", 0.0737, 0.2542, 0.9548], ["H", "2a", 0.3073, 0.4803, 0.5499], ["H", "2a", 0.3245, 0.3116, 0.8564], ["H", "2a", 0.3405, 0.5097, 0.8068], ["H", "2a", 0.4909, 0.3968, 0.5475], ["H", "2a", 0.4836, 0.4448, 0.1543], ["H", "2a", 0.557, 0.1943, 0.8476], ["H", "2a", 0.6263, 0.3919, 0.8383], ["H", "2a", 0.6426, 0.2482, 0.726], ["H", "2a", 0.702, 0.3362, 0.4891], ["H", "2a", 0.7772, 0.4464, 0.1465], ["H", "2a", 0.7757, 0.0767, 0.4145], ["H", "2a", 0.8178, 0.1484, 0.0541], ["H", "2a", 0.8866, 0.1957, 0.8548], ["H", "2a", 0.9354, 0.1386, 0.3576], ["H", "2a", 0.9309, 0.0095, 0.1637], ["Bi", "2a", 0.2734, 0.0894, 0.587], ["C", "2a", 0.0054, 0.1539, 0.9056], ["C", "2a", 0.0219, 0.4875, 0.7105], ["C", "2a", 0.0925, 0.2601, 0.6086], ["C", "2a", 0.1365, 0.3813, 0.6962], ["C", "2a", 0.3068, 0.3889, 0.7744], ["C", "2a", 0.4254, 0.4482, 0.6075], ["C", "2a", 0.5689, 0.2887, 0.7839], ["C", "2a", 0.8233, 0.3499, 0.5468], ["C", "2a", 0.8664, 0.471, 0.6354], ["C", "2a", 0.902, 0.1065, 0.442], ["C", "2a", 0.9377, 0.2426, 0.5339], ["C", "2a", 0.9372, 0.1012, 0.0964], ["O", "2a", 0.2216, 0.2116, 0.3863], ["O", "2a", 0.3017, 0.0241, 0.7972], ["O", "2a", 0.2996, 0.2279, 0.1938], ["O", "2a", 0.4972, 0.175, 0.3956], ["S", "2a", 0.3353, 0.1522, 0.3172]], "relaxed_in": "r²SCAN+rVV10", "starting_structure": "a measured one from the Crystallography Open Database"}, "ground_state": {"method": "r²SCAN+rVV10", "program": "dft", "energy_above_hull_meV_per_atom": 185, "magnetic_order": "none"}, "notes_on_the_results": {"notes": ["Every transition is moved up by 0.83 eV, which without the coupling would make the least direct gap 5.17 eV, as in HSE06. The coupling narrows r²SCAN's least direct gap by 0.35 eV, to 3.99 eV, which the shift makes 4.82 eV. It narrows r²SCAN's band gap by 0.33 eV, and the same change turns the 5.09 eV in HSE06 into 4.76 eV.", "Up to 12 eV, the mean ε₂, smoothed by 0.1 eV, has peaks of 4.7 at 6.0 eV, 1.5 at 7.1 eV and 1.4 at 8.7 eV.", "Without the coupling, by the same functional and shift, absorption would reach 1 per μm at 5.17 eV, which is 0.08 eV above its band gap of 5.09 eV; the index at 589 nm would be 1.72; the Abbe number would be 30.2; a film's efficiency would be 0.0%.", "The remaining notes are on the crystal's structure and ground state.", "The crystal's relaxation moved far from the starting structure.", "Its volume ends 5% smaller than in the measured structure from which it began. The calculation leaves out thermal and zero-point expansion."]}, "run_times": {"this_property": ["r²SCAN single point, 2 runs (78 atoms): 15 s (18 k-points) and 37 s (54 k-points) on 16 vCPUs (AMD EPYC).", "r²SCAN single point with band energies, 2 runs (78 atoms, 18 k-points): 34 s (bands at 25 k-points) and 81 s (bands at 60 k-points) on 16 vCPUs (AMD EPYC).", "HSE06 single point with band energies (78 atoms, 12 k-points, bands at 6 k-points): 47 s on 32 vCPUs (AMD EPYC).", "r²SCAN+SOC single point with band energies (78 atoms, 18 k-points, with a search for the band edges over many further k-points): 53 s on 16 vCPUs (AMD EPYC).", "r²SCAN+SOC single point with independent-particle optics (78 atoms, 24 k-points, 192-point k-mesh for the optics, 624 bands): 17 min on 16 vCPUs (AMD EPYC).", "r²SCAN single point with independent-particle optics, 2 runs (78 atoms, 24 k-points, 312 bands): 1.9 min (k·p interpolation between the k-points) and 4.5 min (192-point k-mesh for the optics) on 16 vCPUs (AMD EPYC).", "Together these used 7.7 vCPU-hours."]}}